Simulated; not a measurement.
{"formula": "Cu2ZnHfS4", "space_group": "I-42m", "property": "piezoelectric response", "method": {"name": "r²SCAN, from the Berry phases and stresses of strained cells, the Born charges and the vibrations at Γ, at 0 K", "program": "dft", "known_error": "In our tests of r²SCAN on three crystals like wurtzite, d₃₃ was 2 to 20% from the measured one, and a soft crystal's coefficients, or those whose electrons' and atoms' parts largely cancel, can be much further off."}, "notes": ["The coefficients are the independent ones of one domain, in Voigt's notation, with x along a and y in the plane of a and b. e is for a held strain, and d for a free crystal. Both change sign in the inverted crystal.", "The values leave out spin–orbit coupling.", "The remaining notes are on the crystal's structure and ground state.", "r²SCAN puts Cu's and Ag's filled d levels too high, so such a compound's gap is typically 0.6 to 1.1 eV too narrow, and can close."], "caution": "Some of these results are doubtful; see the notes after them.", "values": {"largest_longitudinal_e_C_per_m2": 0.11, "largest_longitudinal_d_pC_per_N": 1.9, "largest_shear_d_pC_per_N": 3.8, "size_of_hydrostatic_d_pC_per_N": 0.0, "largest_longitudinal_g_mV_m_per_N": 20.7, "largest_thickness_coupling_k2_percent": 0.1, "largest_shear_thickness_coupling_k2_percent": 0.4, "largest_clamped_film_e31f_C_per_m2": 0.12, "largest_harvesting_figure_GPa": 0.18, "e_C_per_m2": {"e14": 0.07, "e36": 0.12}, "d_pC_per_N": {"d14": 2.9, "d36": 3.8}, "elastic_constants_GPa": {"C11": 102, "C12": 77.6, "C13": 68.3, "C33": 97.5, "C44": 25.4, "C66": 33.2}}, "structure": {"cell": {"a": 5.451, "c": 10.617}, "sites": [["Cu", "4d", 0, 0.5, 0.25], ["Zn", "2a", 0, 0, 0], ["Hf", "2b", 0, 0, 0.5], ["S", "8i", 0.2445, 0.2445, 0.1306]], "relaxed_in": "r²SCAN", "starting_structure": "a calculated one from the Alexandria database"}, "ground_state": {"method": "r²SCAN", "program": "dft", "energy_above_hull_meV_per_atom": 69, "magnetic_order": "none"}, "notes_on_the_results": {"notes": ["The longitudinal e is largest in size along (x, y, z) = (0.58, 0.58, 0.58), at +0.11 C/m². Of that, −0.84 comes from the electrons with the atoms held, and +0.95 from the atoms' shifts.", "A plate's most nearly longitudinal thickness vibration has a coupling k² of up to 0.1%, with the plate's normal along (x, y, z) = (0.56, 0.56, 0.61). Along it, the static permittivity with the cell held is 10.0, and the stiffness against stretching is 118 GPa. A shear thickness vibration's k² is up to 0.4%, with the normal along (x, y, z) = (0.68, 0.00, 0.74). Its motion is along (x, y, z) = (0.00, 1.00, 0.00), with an e of 0.10 C/m² in size and a stiffness at zero field of 28.9 GPa. The static permittivity along that normal is 9.9.", "In a film that its substrate holds in the plane, the transverse coefficient e₃₁,f, which is the charge on its faces for a stretch in the plane, is up to 0.12 C/m² in size, with the film's normal along c. With that normal, e₃₁,f is −0.12 C/m² for a stretch along (x, y, z) = (0.71, −0.71, 0.00), against +0.12 for one across that. Of the −0.12, +0.67 comes from the electrons with the atoms held, and −0.79 from the atoms' shifts, to which the vibration at 269 cm⁻¹ (70% S and 25% Zn, by kinetic energy) gives −0.51. The harvesting figure e₃₁,f²/ε is up to 0.18 GPa, with the normal along c, where the film's relative permittivity is 9.5.", "In size, the largest longitudinal d is 1.9 pC/N, along (x, y, z) = (0.58, 0.58, 0.58). The largest voltage coefficient g of a plate with electrodes on its faces, which is d over the free crystal's permittivity, both along its normal, is 20.7 mV m/N, along (x, y, z) = (0.57, 0.57, 0.59). The largest shear coefficient of any cut is 3.8 pC/N in size, with the field along c, and the shear in the plane normal to the field. The crystal isn't polar, so an equal pressure on all sides gives no polarisation.", "The electrons' and the atoms' parts largely cancel, so e and the figures that follow from it are rough."]}, "run_times": {"this_property": ["r²SCAN DFPT Γ-point phonons, permittivity and Born charges with their ground state (8 atoms, 147 k-points, further k-points of its own for the field's response): 17 s on 16 vCPUs (AMD EPYC).", "r²SCAN single point with Berry-phase polarisation, 5 runs (8 atoms, 6×6×6 k-mesh): 8 to 16 s each on 4 vCPUs (AMD EPYC), summing to 61 s.", "Together these used 8.6 vCPU-minutes."]}}